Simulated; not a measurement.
{"formula": "C9H7N3", "space_group": "P-1", "property": "orbital make-up of the electronic states", "method": {"name": "r²SCAN+rVV10, with Löwdin's projections of the states", "program": "our DFT code", "known_error": "In our tests on 61 crystals, our DFT code and VASP agreed within 0.05 eV on a centre and 1 point on a share nine times in ten, but another choice of orbitals often changes a share by 10 to 60% of itself, and typically moves a centre by 0.1 eV, or by 0.3 for an early metal's d and 0.7 for a metal's p."}, "notes": ["Our DFT code projects the states on free atoms' orbitals, made orthogonal by Löwdin's method, and our own script averages over energy, so counts and shares are approximate.", "A shell's centre is the mean energy of the middle 80% of its filled states, over all its element's atoms, and its marks are the means around their 10% and 90% points. Its count includes its share of the bonds, so a formally empty shell has one too.", "What a shell has below the lowest energy that is counted, as in the 2s bands of N, O and F, is left out, so its count can be short.", "Energies are from the valence-band top, and states are counted down to −12 eV. A shell may have gaps between its marks, so its centre is a mean and needn't be a level. Weight in a distant band can pull a mark far out, and the centre too.", "The shares of the highest filled and the lowest empty state are means over any states that are degenerate with them. Those within 0.3 eV can differ, since a flatter band nearby can outweigh that state.", "The rest of the states lies in shells that aren't named, such as most elements' outer s, or in no orbital, as between the atoms.", "The remaining notes are on the crystal's structure and ground state.", "In a crystal of molecules, the gap in r²SCAN+rVV10 was typically 35 to 45% narrower than by G₀W₀ in our tests."], "values": {"filled_shells": {"C 2p": {"electrons_per_atom": 2.7, "centre_eV": -5.15, "lower_mark_eV": -9.4, "upper_mark_eV": -1.3}, "H 1s": {"electrons_per_atom": 0.6, "centre_eV": -5.9, "lower_mark_eV": -9.0, "upper_mark_eV": -4.0}, "N 2p": {"electrons_per_atom": 3.3, "centre_eV": -4.13, "lower_mark_eV": -7.2, "upper_mark_eV": -1.7}}, "shares_within_0.3_eV_of_the_valence_band_top_percent": {"C 2p": 79, "N 2p": 20, "the rest": 1}, "shares_within_0.3_eV_of_the_conduction_band_bottom_percent": {"C 2p": 77, "N 2p": 20, "H 1s": 1, "the rest": 3}, "shares_of_the_highest_filled_state_percent": {"C 2p": 83, "N 2p": 16, "the rest": 1}, "shares_of_the_lowest_empty_state_percent": {"C 2p": 75, "N 2p": 21, "H 1s": 1, "the rest": 3}}, "structure": {"cell": {"a": 3.785, "b": 8.644, "c": 12.013, "alpha": 98.89, "beta": 90.57, "gamma": 98.13}, "sites": [["C", "2i", 0.0432, 0.3651, 0.145], ["C", "2i", 0.034, 0.1499, 0.227], ["C", "2i", 0.0311, 0.9056, 0.3145], ["C", "2i", 0.1232, 0.0654, 0.3106], ["C", "2i", 0.1488, 0.761, 0.9281], ["C", "2i", 0.1559, 0.895, 0.8775], ["C", "2i", 0.1585, 0.8392, 0.4047], ["C", "2i", 0.1834, 0.2017, 0.7679], ["C", "2i", 0.346, 0.4101, 0.3337], ["H", "2i", 0.1111, 0.4881, 0.1362], ["H", "2i", 0.1784, 0.4184, 0.4072], ["H", "2i", 0.267, 0.7517, 1.0085], ["H", "2i", 0.2772, 0.0136, 0.9115], ["H", "2i", 0.288, 0.1312, 0.3816], ["H", "2i", 0.4261, 0.5273, 0.3123], ["H", "2i", 0.419, 0.6404, 0.6455], ["N", "2i", 0.1509, 0.3121, 0.2372], ["N", "2i", 0.265, 0.7821, 0.4771], ["N", "2i", 0.3634, 0.2918, 0.8339]], "relaxed_in": "r²SCAN+rVV10", "starting_structure": "a measured one from the Crystallography Open Database"}, "ground_state": {"method": "r²SCAN+rVV10", "program": "our DFT code", "energy_above_hull_meV_per_atom": 297, "magnetic_order": "none"}, "notes_on_the_results": {"notes": ["The remaining notes are on the crystal's structure and ground state.", "Its volume ends 5% smaller than in the measured structure from which it began. The calculation leaves out thermal and zero-point expansion."]}, "run_times": {"this_property": ["Our DFT code, r²SCAN+rVV10 single point with density of states (38 atoms, 63 k-points, 525-point k-mesh for the density of states): 75 s on 16 vCPUs (AMD EPYC)."]}}